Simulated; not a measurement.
{"formula": "Hg3CdS4", "space_group": "Pmn2_1", "property": "point defect", "of": {"defect": "Hg vacancy", "site": ["Hg", "2a", 0, 0.1672, 0]}, "method": {"name": "r²SCAN+rVV10 supercell at one k-point, searched from several starting structures in PBEsol, corrected for its size, and set against HSE06's band edges", "program": "VASP 6.6.1, with our DFT code for the band edges and the permittivity, and pydefect 0.10.1 for the correction"}, "notes": ["Charges from +4 to −2 were calculated, in a supercell of 48 atoms whose images lie 9.9 Å apart. There, at one mean-value k-point, away from Γ, VASP relaxed 49 defect structures with PBEsol, and then, with r²SCAN+rVV10, the best at each charge that the defect held. A relaxation stops, often at its first step in the second functional, once it is predicted to gain under 4 meV more in the first or 8 meV in the second, and that gain is counted. One that runs out of steps may have up to 50 meV left. The size correction (after Kumagai and Oba) uses a static permittivity of 15.6 to 16.8 by axis, from our DFT code's perturbation theory with r²SCAN. That functional gives this crystal a direct gap of only 0.31 eV, so the permittivity is a rough one, from a coarse k-mesh that avoids the points of high symmetry. Of two sites it is on the one that is lowest at a charge of −2, by 0.01 eV in PBEsol. Its other charges were started only there, and on another site its levels may differ."], "caution": "Some of these results are doubtful; see the notes after them.", "values": {"host_band_gap_eV": 0.89, "stable_charges": [4, 2, 0, -2], "further_charges_may_be_stable": true, "transition_levels": [{"charges": "+4/+2", "above_valence_band_eV": 0.06, "below_conduction_band_eV": 0.83}, {"charges": "+2/0", "above_valence_band_eV": 0.48, "below_conduction_band_eV": 0.41}, {"charges": "0/-2", "above_valence_band_eV": 0.61, "below_conduction_band_eV": 0.28}], "formation_energy_with_fermi_level_at_valence_band_top_eV": {"+4": 0.5, "+3": 0.7, "+2": 0.62, "+1": 1.32, "0": 1.57, "-2": 2.79}, "formation_energy_with_fermi_level_in_mid_gap_eV": 1.51, "growth_for_these_energies": {"favours_the_defect": "most", "chemical_potentials_from_elements_at_0_K_eV": {"Hg": -0.48}, "in_equilibrium_with": ["the phases into which the crystal would decompose, in its place", "elemental S", "solid HgS from the Materials Project"]}, "opposite_growth": {"chemical_potentials_from_elements_at_0_K_eV": {"Hg": 0.0}, "in_equilibrium_with": ["the phases into which the crystal would decompose, in its place", "elemental Hg"], "adds_to_formation_energy_eV": 0.48}, "capture_of_a_carrier": {"charge_before": 1, "captures": "electron", "zero_phonon_line_eV": 0.64, "relaxation_energy_eV": 0.58, "mean_phonon_energy_meV": 33, "huang_rhys_factor": null, "classical_barrier_to_nonradiative_capture_eV": 0.0, "emission_peak_if_radiative_eV": null, "emission_width_at_300_K_eV": null}}, "structure": {"cell": {"a": 8.323, "b": 7.209, "c": 6.791}, "sites": [["Hg", "2a", 0, 0.1672, 0], ["Hg", "4b", 0.2497, 0.3333, 0.4999], ["Cd", "2a", 0, 0.8327, 0.4997], ["S", "2a", 0, 0.1641, 0.6231], ["S", "2a", 0, 0.8332, 0.1262], ["S", "4b", 0.2486, 0.6673, 0.6229]], "relaxed_in": "r²SCAN+rVV10", "starting_structure": "a calculated one from the Alexandria database"}, "ground_state": {"method": "r²SCAN+rVV10", "program": "our DFT code", "energy_above_hull_meV_per_atom": 36, "magnetic_order": "none"}, "notes_on_the_results": {"notes": ["Aligned by the mean electrostatic potential, HSE06's valence-band top lies 0.34 eV below r²SCAN+rVV10's, and its conduction-band bottom 0.29 eV above r²SCAN+rVV10's, whose gap is 0.26 eV with the supercell's settings. These values leave out spin–orbit coupling, which narrows the ground state's gap by 0.04 eV. Unless it is said below, a deep level stays put while those edges move, so its depth changes by that edge's shift.", "The level (+4/+2) takes more than one electron at once (negative U), and there the charge +3 lies 0.15 eV higher. The level (+2/0) takes more than one electron at once (negative U), and there the charge +1 lies 0.23 eV higher. The level (0/−2) is where those two charges cross, but the charge −1 may be stable between them, since its hole might trap itself in so polar a crystal, and no distortion that would trap it was calculated. The charge of 0 may not be stable at all, since the state at a charge of −1 may lie lower.", "At a charge of −2, its 4 nearest S (at first 2.55 Å away) move about 0.3 Å inwards. At a charge of 0, one S atom nearby moves 1.1 Å towards the site, and then has 1 S at 2.09 Å, while one other S atom moves 1.0 Å towards the site. At a charge of +2, one S atom nearby moves 2.1 Å towards the site, and then has 2 S at 2.08 Å. At a charge of +4, one S atom nearby moves 2.4 Å, into the empty site, and then has 2 S at 1.98 to 2.10 Å, while one other S atom moves 2.1 Å towards the site, and 4 atoms have between them formed 3 S–S bonds of 1.98 to 2.12 Å.", "These energies put the crystal 36 meV per atom above its competing phases of other formulas, so it is taken as level with them, which narrows the chemical potentials' range or fixes them.", "At a charge of +1 the defect can capture an electron from the conduction-band bottom, which frees 0.64 eV. The atoms then move, by 9.1 amu^½ Å in mass-weighted distance, and give 0.58 eV to phonons, so the emission peaks at 0.06 eV. Of that relaxation, 0.11 eV is the correction for the cell's size, mostly for the ions' polarisation beyond it. The motion and its forces are only those within the cell. By the forces that set off that motion, the phonons' mean energy is 33 meV, and so the Huang–Rhys factor is 18. That makes the band 0.32 eV wide at half its height in the cold, and 0.43 eV at 300 K. The two states' parabolas cross 0.00 eV up, which is the classical barrier to capture without light. Any error in HSE06's gap passes into these energies. This capture is at the level (+1/0), 0.25 eV above the valence-band top and 0.64 eV below the conduction-band bottom. That isn't among the levels above, since the state at a charge of +1 misses being stable by 0.23 eV where it comes nearest. In that state, with one unpaired electron and 79% of the atoms' spin on two S, one S atom nearby moves 1.2 Å, and then has 1 S at 1.99 Å, while one other S atom moves 1.1 Å. Stiff modes rule the phonons' mean energy, and far softer ones the atoms' motion, so that Huang–Rhys factor can't be trusted. By these energies so much of what the capture frees goes to phonons that it would hardly give light, so its peak and width are only for information. In our tests in GaN, this method's emission peaks were 0.15 to 0.9 eV too low.", "At a charge of +4 at least one starting structure didn't settle, or rearranged the whole cell, and is left out. At a charge of 0 or above, the vacancy's holes can bond the anions around it in many ways. So further starting structures brought those anions together, or moved one towards the empty site. The most promising new structures, if any, were also relaxed in r²SCAN+rVV10, and count where it finds them clearly lower. A still lower one isn't ruled out. That near the valence-band top, and at so high a charge, (+4/+2) may not lie in the gap at all, given the error of the correction for the cell's size. Not every starting structure settled in the search for a distortion that traps an electron at a charge of +2, so a lower state at a charge of +1 may have been missed.", "These further numbers aren't settled. With a calculated band mass of 0.5 free-electron masses, a hydrogen-like model would bind the hole at a charge of −1 by roughly 0.1 eV.", "With the Fermi level at the valence-band top, Cd on Hg's site and a distant vacancy of Cd together cost 0.7 eV less, so there this vacancy may turn into such a pair.", "The level (+4/+2) lies inside r²SCAN's own valence band, and would leave the gap if it moved with that edge to HSE06's. The level (0/−2) lies inside r²SCAN's own conduction band, and would leave the gap if it moved with that edge to HSE06's. Only the nearest neighbours are listed, so longer bonds may be left out.", "Another form of this crystal is 1 meV per atom lower, so this one may be unstable to a distortion that this supercell can't hold.", "The remaining notes are on the crystal's structure and ground state.", "In r²SCAN+rVV10, a gap as narrow as this crystal's is often half the real one, or less."], "on_the_method": {"known_error": "This sort of defect wasn't checked systematically, but donors' levels deeper than 0.1 eV were 0.4 eV from measured ones on average, and anion vacancies' 0.6 eV; formation energies were 0.5 eV off for Schottky and Frenkel pairs, nearly all in halides, and a like calculation of neutral oxygen vacancies was 0.8 eV off."}}, "run_times": {"this_property": ["Our DFT code, r²SCAN single point, 2 runs (16 atoms): 17 s (24 k-points) and 50 s (96 k-points) on 4 vCPUs (AMD EPYC).", "Our DFT code, r²SCAN single point with band energies (16 atoms, 72 k-points, bands at 93 k-points): 28 s on 16 vCPUs (AMD EPYC).", "Our DFT code, r²SCAN single point with band energies (16 atoms, 72 k-points, bands at 4 k-points): 35 s on 4 vCPUs (AMD EPYC).", "Our DFT code, HSE06 single point (16 atoms, 54 k-points): 2.0 min on 32 vCPUs (AMD EPYC).", "Our DFT code, r²SCAN single point with band energies (16 atoms, 54 k-points, bands at 4 k-points): 30 s on 4 vCPUs (AMD EPYC).", "Our DFT code, r²SCAN DFPT permittivity and Born charges with their ground state (16 atoms, 24 k-points): 4.3 min on 16 vCPUs (AMD EPYC).", "Our DFT code, r²SCAN DFPT Γ-point phonons with their ground state (16 atoms, 24 k-points): 37 min on 16 vCPUs (AMD EPYC).", "pydefect, finite-size charge corrections, 52 runs: 2 to 4 s each on 4 vCPUs, summing to 2.2 min.", "Its runs, timed or not, include those on the perfect crystal, and any on an element, but not those behind its hull of competing phases."]}}